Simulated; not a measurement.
{"formula": "Cs2RbLuCl6", "space_group": "Fm-3m", "property": "spin–orbit splittings at the band edges", "method": {"name": "r²SCAN with spin–orbit coupling", "program": "dft", "known_error": "In our tests on 11 semiconductors with no atom heavier than tellurium, r²SCAN's split-off energies were typically 5% under the measured ones (in Carrier and Wei, arXiv:cond-mat/0403409), while its gaps are usually too narrow, and its spin splittings have had only one test against measurement (Sakano et al., arXiv:1205.3005)."}, "notes": ["The bands, and so the gap, were made self-consistent with spin–orbit coupling, with no atom moved.", "The crystal has an inversion, which with time reversal keeps every level twofold, so no band's spins are split.", "The remaining notes are on the crystal's structure and ground state.", "The gap of a halide in r²SCAN+rVV10 is typically 25 to 35% too narrow, by our tests."], "values": {"r²SCAN_gap_without_the_coupling_eV": 5.87, "r²SCAN_gap_with_the_coupling_eV": 5.85, "valence_top_at": "Γ", "conduction_bottom_at": "Γ", "valence_spin_splitting_meV": 0, "valence_spin_splitting_coefficient_α_eV_Å": 0, "conduction_spin_splitting_meV": 0, "conduction_spin_splitting_coefficient_α_eV_Å": 0}, "structure": {"cell": {"a": 11.202}, "sites": [["Cs", "8c", 0.25, 0.25, 0.25], ["Rb", "4a", 0, 0, 0], ["Lu", "4b", 0.5, 0.5, 0.5], ["Cl", "24e", 0.2713, 0, 0]], "relaxed_in": "r²SCAN+rVV10", "starting_structure": "a calculated one from the Materials Project"}, "ground_state": {"method": "r²SCAN+rVV10", "program": "dft", "energy_above_hull_meV_per_atom": 33, "magnetic_order": "none"}, "notes_on_the_results": {"notes": ["Without the coupling, the valence edge at Γ is a threefold level. With it, the second pair of levels there lies under 1 meV lower than the first, and the third 62 meV lower. The closest fit to one threefold level has a split-off energy of 62 meV. That doesn't count as a value, since without the coupling another level lies only 119 meV beyond it, and may be among those pairs.", "Without the coupling, the conduction edge isn't a threefold level that lies clear of the other bands, so it gets no split-off energy."]}, "run_times": {"this_property": ["r²SCAN single point, 2 runs (10 atoms): 9 s (5×5×5 k-mesh) and 11 s (3×3×3 k-mesh) on 4 vCPUs (Intel Xeon).", "r²SCAN single point with band energies, 2 runs (10 atoms, 3×3×3 k-mesh): 6 s (bands at 2 k-points) and 15 s (bands at 20 k-points) on 4 vCPUs (Intel Xeon).", "r²SCAN+SOC single point with band energies (10 atoms, 3×3×3 k-mesh, with a search for the band edges over many further k-points): 8 s on 16 vCPUs (Intel Xeon).", "Together these used 4.9 vCPU-minutes."]}}